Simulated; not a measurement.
{"formula": "TlTaS3", "space_group": "Pnma", "property": "refractive index and optical absorption", "method": {"name": "r²SCAN by independent particles, moved to HSE06's gap, without excitons, local fields, phonons or spin–orbit coupling", "program": "dft", "known_error": "In our tests on 54 crystals with direct gaps over 1.2 eV, it missed the refractive index measured below the gap by 3% on average, while Abbe numbers were about a quarter too high, and absorption near the edge was often only half the measured."}, "notes": ["If p, d or f levels of Tl form a band edge, spin–orbit coupling mixes them, which can brighten a weak or forbidden transition, though not one that parity forbids, and can shrink the spread between polarisations.", "The onsets share the error of HSE06's gap. In our tests on 150 semiconductors to which it gave 1 to 4 eV, HSE06 missed the measured gap by 0.3 eV on average, and was up to about 1 eV too narrow in ionic ones.", "Coordinates of k are in the reciprocal axes of the conventional cell."], "caution": "The crystal's structure or ground state is in some doubt; see the notes after the results.", "values": {"refractive_index_at_long_wavelengths": 3.1, "electronic_permittivity": 9.62, "refractive_index_at_589_nm": 3.05, "refractive_index_at_589_nm_by_polarisation": {"along a": 3.16, "along b": 3.11, "along c": 3.27}, "birefringence_at_long_wavelengths": 0.443, "birefringence_at_589_nm": 0.165, "abbe_number": null, "onset_of_direct_absorption_at_1_per_μm_eV": 1.31, "onset_above_band_gap_eV": 0.21, "onset_of_direct_absorption_at_10_per_μm_eV": 1.79, "direct_absorption_at_589_nm_per_μm": 21, "efficiency_of_an_ideal_solar_cell_0.5_μm_thick_by_direct_absorption_percent": 26.5}, "structure": {"cell": {"a": 9.34, "b": 3.519, "c": 14.456}, "sites": [["Tl", "4c", 0.0253, 0.25, 0.1726], ["Ta", "4c", 0.3389, 0.25, 0.9305], ["S", "4c", 0.2461, 0.25, 0.7875], ["S", "4c", 0.3082, 0.25, 0.5], ["S", "4c", 0.479, 0.25, 0.0982]], "relaxed_in": "r²SCAN", "starting_structure": "a measured one from the Crystallography Open Database"}, "measured": ["The measured optical gap is 0.78 eV, at an unstated temperature, taken here to be of the form with space group Pnma (quoted by Panich et al., arXiv:cond-mat/0701688, 2007).", "A measured optical gap includes the effect of vibrations, which usually narrow it, by as much as 1 eV in the widest gaps. The exciton's binding lowers it too, and only some calculations include that. It can lie above a calculated one where the gap is indirect or forbidden, or where it is read from a Tauc plot, which depends on the kind of transition that is assumed."], "ground_state": {"method": "r²SCAN", "program": "dft", "energy_above_hull_meV_per_atom": 0, "magnetic_order": "none"}, "notes_on_the_results": {"notes": ["Every transition is moved up by 0.37 eV, which makes the least direct gap 1.12 eV, as in HSE06. That is also its band gap, to within 0.02 eV.", "The transition across r²SCAN's least direct gap, at a point near k = (0.17, 0, 0), is weak: its Kane energy 2|p|²/m is 0.03 eV, as a mean over polarisations (0.00 along a, 0.00 along b and 0.09 along c). The first transition at that point whose mean Kane energy is 1 eV or more lies 0.72 eV higher.", "Some polarisation reaches 1 per μm at 1.28 eV, and at 1.37 eV all of them do, a spread of 0.09 eV. By axis, it is first reached at 1.28 eV along a, 1.37 eV along b and 1.31 eV along c.", "Up to 8 eV, the mean ε₂, smoothed, has peaks of 7.2 at 2.0 eV, 11 at 3.6 eV and 10 at 6.2 eV.", "Light of 589 nm lies above the direct gap, so the index there is the real part of a complex one, which we haven't tested and which can change fast with the wavelength. The mean index doesn't rise from 656 nm to 486, where it is 3.80 and 3.19, so it has no Abbe number.", "Sunlight (AM1.5G) offers 44.2 mA/cm² above the band gap of 1.10 eV, of which a film 500 nm thick on a mirror, with no reflection at its front, absorbs 35.9. With only the radiative loss of a perfect absorber with that gap, a film's efficiency would be 26.5%.", "The remaining notes are on the crystal's structure and ground state.", "Without spin–orbit coupling, a narrow gap in r²SCAN of a compound of Sb, Te, Hg or Tl can be too wide as well as too narrow."]}, "run_times": {"this_property": ["HSE06 single point with band energies (20 atoms, 32 k-points, bands at 5 k-points): 28 s on 32 vCPUs (AMD EPYC).", "HSE06 single point (20 atoms, 32 k-points): 76 s on 32 vCPUs (AMD EPYC).", "r²SCAN single point with independent-particle optics, 2 runs (20 atoms, 72 k-points): 26 s (1 k-point for the optics, 50 empty bands) and 9.1 min (108 empty bands) on 4 vCPUs (AMD EPYC).", "Together these used 93 vCPU-minutes."]}}